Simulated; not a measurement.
{"formula": "CdIn2SnAs4", "space_group": "I-42m", "property": "Seebeck coefficient against doping and temperature", "of": {"carriers": "holes"}, "method": {"name": "Boltzmann equation at a constant relaxation time, on r²SCAN's bands with spin–orbit coupling and without rVV10", "program": "The DFT code and BoltzTraP2 26.3.1", "known_error": "In our tests on six undoped semimetals at 300 K, it had the wrong sign in four, and missed the measured coefficients by 9 to 177 μV/K. In later tests with the DFT code on ScAs and WSi₂, whose bands overlap by over 1 eV, it had the right signs, and missed their small coefficients by up to 7 μV/K. In our tests on 18 doped crystals with gaps under 1 eV in r²SCAN, it missed 76 measured coefficients by 24 μV/K in the median, and nine in ten by under 100."}, "notes": ["BoltzTraP2 interpolated the bands from 142 k-points that symmetry leaves distinct, and misses further points near the edges by about 3 meV.", "The undoped values hang on the gap, and the coefficient above all on the assumption that electrons and holes have the same relaxation time.", "Each mass is that of one parabolic band with as many holes and the same conductivity or Seebeck coefficient. Those are of the holes alone, and count the undoped crystal's own among them.", "The values without an axis are for grains of all orientations side by side.", "While one sign of carrier conducts, the coefficient depends on how the relaxation time changes with energy, and not on its length. The second set of values has scattering in proportion to the density of states, which in doped crystals missed measurements by more, nearly always falling short, and sometimes had the wrong sign.", "Doping only moves the Fermi level in the static crystal's bands, which is crude at 10²¹ per cm³. Phonon drag and polarons are left out, and whether the crystal can be so doped or so heated isn't calculated."], "caution": "Some of these results are doubtful; see the notes after them.", "values": {"net_doping_per_cm3": [1e+18, 1e+19, 1e+20, 1e+21], "seebeck_coefficient_microvolt_per_K": {"300 K": [28, 219, 102, 42], "600 K": [-44, 175, 184, 79], "900 K": [-52, 73, 234, 110]}, "seebeck_coefficient_with_scattering_by_density_of_states_microvolt_per_K": {"300 K": [-84, -206, 14, 19], "600 K": [-22, -86, -166, 31], "900 K": [-14, -39, -143, 14]}, "seebeck_coefficient_by_axis_microvolt_per_K": {"a": {"300 K": [32, 223, 102, 42], "600 K": [-43, 180, 185, 79], "900 K": [-52, 75, 235, 110]}, "c": {"300 K": [21, 211, 104, 41], "600 K": [-45, 166, 184, 78], "900 K": [-50, 69, 232, 110]}}, "conductivity_over_relaxation_time_1e18_per_ohm_m_s": {"300 K": [0.23, 0.63, 5.4, 47], "600 K": [0.81, 0.85, 5.2, 47], "900 K": [1.7, 1.5, 5.2, 46]}, "conductivity_over_relaxation_time_by_axis_1e18_per_ohm_m_s": {"a": {"300 K": [0.22, 0.61, 5.3, 47], "600 K": [0.77, 0.82, 5.1, 46], "900 K": [1.6, 1.4, 5.1, 45]}, "c": {"300 K": [0.26, 0.67, 5.6, 48], "600 K": [0.9, 0.91, 5.5, 48], "900 K": [1.8, 1.6, 5.4, 47]}}, "undoped_seebeck_coefficient_microvolt_per_K": {"300 K": -76, "600 K": -68, "900 K": -62}, "undoped_seebeck_coefficient_with_scattering_by_density_of_states_microvolt_per_K": {"300 K": -35, "600 K": -12, "900 K": -11}, "undoped_seebeck_coefficient_by_axis_microvolt_per_K": {"a": {"300 K": -74, "600 K": -69, "900 K": -63}, "c": {"300 K": -78, "600 K": -67, "900 K": -61}}, "undoped_conductivity_over_relaxation_time_1e18_per_ohm_m_s": {"300 K": 0.32, "600 K": 0.92, "900 K": 1.8}, "undoped_conductivity_over_relaxation_time_by_axis_1e18_per_ohm_m_s": {"a": {"300 K": 0.3, "600 K": 0.87, "900 K": 1.7}, "c": {"300 K": 0.37, "600 K": 1.0, "900 K": 1.9}}, "undoped_carriers_of_each_sign_per_cm3": {"300 K": 2.5e+17, "600 K": 1.3e+18, "900 K": 3.8e+18}, "fermi_level_below_the_valence_band_top_eV": {"300 K": [-0.06, 0.01, 0.11, 0.36], "600 K": [-0.15, -0.06, 0.08, 0.35], "900 K": [-0.23, -0.15, 0.03, 0.33]}, "conductivity_mass_in_electron_masses": {"300 K": [0.45, 0.47, 0.52, 0.59], "600 K": [0.51, 0.52, 0.54, 0.6], "900 K": [0.55, 0.55, 0.56, 0.62]}, "seebeck_mass_in_electron_masses": {"300 K": [0.61, 0.65, 0.8, 1.4], "600 K": [0.81, 0.82, 0.93, 1.4], "900 K": [0.98, 0.99, 1.1, 1.3]}, "highest_power_factor_over_relaxation_time_1e10_W_per_m_K2_s": {"300 K": 8.3, "600 K": 29, "900 K": 55}, "doping_at_that_power_factor_per_cm3": {"300 K": 9e+20, "600 K": 9e+20, "900 K": 1e+21}, "seebeck_coefficient_at_that_power_factor_microvolt_per_K": {"300 K": 44, "600 K": 82, "900 K": 110}, "with_a_coefficient_of_at_least_100_microvolt_per_K": {"highest_power_factor_over_relaxation_time_1e10_W_per_m_K2_s": {"300 K": 5.7, "600 K": 28}, "doping_at_that_power_factor_per_cm3": {"300 K": 1e+20, "600 K": 6e+20}, "seebeck_coefficient_at_that_power_factor_microvolt_per_K": {"300 K": 101, "600 K": 101}}, "gap_of_these_bands_eV": 0.01}, "structure": {"cell": {"a": 6.101, "c": 12.059}, "sites": [["Cd", "2a", 0, 0, 0], ["In", "4d", 0, 0.5, 0.25], ["Sn", "2b", 0, 0, 0.5], ["As", "8i", 0.248, 0.248, 0.3757]], "relaxed_in": "r²SCAN+rVV10", "starting_structure": "a calculated one, made by putting other elements into a structure from the Materials Project or the Crystallography Open Database and relaxing it with the learned potential PET-OMat"}, "ground_state": {"method": "r²SCAN+rVV10", "program": "dft", "energy_above_hull_meV_per_atom": 1, "magnetic_order": "none"}, "notes_on_the_results": {"notes": ["The undoped crystal's own electrons and holes change the coefficient by 10 μV/K or more up to 10¹⁹ per cm³ at 300 K, up to 10¹⁹ at 600 K and up to 10²⁰ at 900 K, and the second set's often at heavier doping and lower temperature too. Those values, of which some even have their sign reversed, hang on the gap, and on giving electrons and holes the same relaxation time. r²SCAN usually makes a gap too narrow. HSE06 gives these bands a gap of 0.30 eV.", "The bands have a gap of 0.01 eV, against a gap of 0.06 eV without spin–orbit coupling. A narrow gap or an overlap can change much with the method, and these results with it.", "Within 0.3 eV of their top, the valence bands have maxima at Γ (one valley) and at Γ (one valley, 0.03 eV lower).", "If the real crystal has a gap, even HSE06 may leave it too narrow or closed, since the structure was relaxed without one, which can move the bonds that set it.", "The highest power factor is sought among the dopings of 10¹⁷ to 10²¹ per cm³ that give the coefficient the carriers' own sign, and leave the Fermi level within 0.5 eV of the gap. At 900 K it is still rising at one of those limits. At 300 and 600 K its coefficient is under 100 μV/K in size, so the carriers' own conduction of heat would leave a poor thermoelectric.", "The remaining notes are on the crystal's structure and ground state.", "The ground state's bands, in r²SCAN+rVV10, touch or overlap only slightly, and that functional can close a real gap."]}, "run_times": {"this_property": ["r²SCAN single point, 2 runs (8 atoms): 8 s (75 k-points) and 15 s (392 k-points) on 4 vCPUs.", "r²SCAN single point with band energies, 2 runs (8 atoms, 200 k-points): 10 s (bands at 3 k-points) and 17 s (bands at 112 k-points) on 4 vCPUs (AMD EPYC).", "r²SCAN+SOC single point with band energies, 4 runs (8 atoms, 245 k-points): from 19 s (bands at 3 k-points) to 61 s (bands at 84 k-points) on 16 vCPUs (AMD EPYC), summing to 2.5 min.", "BoltzTraP2, band interpolation and Boltzmann transport (8 atoms, 8 bands, 142 irreducible k-points): 7 s on 4 vCPUs (AMD EPYC).", "BoltzTraP2, band interpolation and search for valleys (8 atoms, 8 bands, 142 irreducible k-points): 8 s on 4 vCPUs (AMD EPYC).", "Together these used 44 vCPU-minutes."]}}